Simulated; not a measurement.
{"formula": "Y2NiRu", "space_group": "Fm-3m", "property": "Bader charges", "method": {"name": "r²SCAN, with Bader's analysis of the density", "program": "our DFT code", "known_error": "In our tests on over 100 crystals, our DFT code's and VASP's mean charges of an element differed by 0.01 e in the median, and by about 0.3 e at most, in perchlorates, where our DFT code's match a calculation with all the electrons."}, "notes": ["A Bader charge is not an oxidation state: in a salt it's usually smaller, and in an alloy it also counts how the atoms share the space.", "Our own script averages the atoms' charges, and gives any maximum of the density on a bond between two like atoms of a non-metal or metalloid to those atoms.", "Electrons between the atoms, as in an electride, count as an atom's unless the density has a maximum there.", "The remaining notes are on the crystal's structure and ground state.", "r²SCAN can give a metal moments that are too large, or that the real one lacks, and can choose the wrong order."], "caution": "The crystal's structure or ground state is in some doubt; see the notes after the results.", "structure": {"cell": {"a": 6.778}, "sites": [["Y", "8c", 0.25, 0.25, 0.25], ["Ni", "4a", 0, 0, 0], ["Ru", "4b", 0.5, 0.5, 0.5]], "relaxed_in": "r²SCAN", "starting_structure": "a calculated one from the Open Quantum Materials Database"}, "values": {"mean_charges_e": {"Y": 1.51, "Ni": -1.15, "Ru": -1.87}, "mean_basin_volumes_Å3": {"Y": 15.0, "Ni": 20.7, "Ru": 27.2}}, "ground_state": {"method": "r²SCAN", "program": "our DFT code", "energy_above_hull_meV_per_atom": 13, "magnetic_order": "ferromagnetic", "kind_of_order_is_decided_in_this_method": false}, "notes_on_the_results": {"notes": ["The remaining notes are on the crystal's structure and ground state.", "The crystal lies 13 meV per atom above another structure of this formula, one from OQMD in space group P4/mmm.", "The magnetic order is undecided, since the lowest states are too close to rank with confidence."]}, "run_times": {"this_property": ["Our DFT code, r²SCAN single point with Bader charges (4 atoms, 14×14×14 k-mesh, spin-polarised): 33 s on 4 vCPUs (AMD EPYC)."]}}